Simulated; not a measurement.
{"formula": "CoTa2O6", "space_group": "P4_2/mnm", "property": "surface energy and band edges", "of": {"face": "(0 0 1)", "termination": "half a plane of CoO2, with TaO2 at 1.60 Å beneath it as cut"}, "method": {"name": "r²SCAN+U (U = 2.3 eV on Co) on a slab", "program": "dft", "known_error": "Magnets with a gap are untested, and on ten faces of other crystals ionisation energies were on average 0.8 eV too low in r²SCAN and 0.4 eV off in HSE06, and up to 1.7 and 1.1 too low. No slab in those tests had a U."}, "notes": ["The slab was started in the crystal's magnetic order, and no other was tried at the face.", "The band edges are the crystal's own, and leave out the face's states in the gap.", "The moments are sizes, for each element's outermost atoms, however deep those lie. Each is within a sphere whose radius is about 0.4 of its atom's shortest bond, so a change in that bond at the face changes the value by that alone.", "The cut leaves half of one plane on each side, and a face that ends in a whole plane can have very different values.", "The cut breaks 13.3 Co–O (2.09 to 2.13 Å) and 8.9 Ta–O (2.00 Å) bonds per nm², for the two new faces together.", "The slab is bare and stoichiometric. A learned potential (PET-OMat) chose its cut and starting positions, from which r²SCAN+U relaxed it, with its middle held. A reconstruction may have been missed.", "The values leave out spin–orbit coupling.", "The remaining notes are on the crystal's structure and ground state.", "In our tests on oxides, the gap in r²SCAN with a U missed measured ones by 0.5 eV on average, and was about as often too wide as too narrow.", "r²SCAN+U can choose the wrong magnetic order, or give one to a crystal that really has none."], "caution": "Some of these results are doubtful; see the notes after them.", "values": {"surface_energy_J_per_m2": 1.43, "ionisation_energy_eV": 6.73, "electron_affinity_eV": 3.59, "gap_at_face_eV": 2.98, "empty_surface_states_below_conduction_bottom_eV": 0.16, "tensile_surface_stress_averaged_over_directions_N_per_m": -2.1, "outer_atoms_move_out_from_slab_middle_A": {"Co": 0.07, "O": 0.08}, "moment_within_spheres_of_topmost_atoms_μB": {"Co": 2.41}, "their_moment_within_spheres_in_the_crystal_μB": {"Co": 2.63}}, "structure": {"cell": {"a": 4.749, "c": 9.162}, "sites": [["Co", "2a", 0, 0, 0], ["Ta", "4e", 0, 0, 0.331], ["O", "4f", 0.3114, 0.3114, 0], ["O", "8j", 0.2954, 0.2954, 0.3231]], "relaxed_in": "r²SCAN+U (U = 2.3 eV on Co)", "starting_structure": "a measured one from the Crystallography Open Database", "slab": {"atoms": 108, "thickness_A": 27.5, "surface_cell": {"a": 4.75, "b": 9.5, "gamma": 90.0}}}, "ground_state": {"method": "r²SCAN+U", "program": "dft", "energy_above_hull_meV_per_atom": 0, "magnetic_order": "antiferromagnetic"}, "notes_on_the_results": {"notes": ["Relaxing forms new Co–O bonds of 1.88 Å in place of severed ones.", "It moves O atoms by up to 1.7 Å, so the values are of a face that has rearranged, and may no longer end as it was cut.", "A calculation of the band edges in HSE06 failed.", "In the slab's middle, the orbitals that have a U started from the crystal's own filling. Near its faces they went on from a thinner slab's, which had started from that too. The free atoms were slightly shaken. Some or all of the outer Co ions ended in another filling than the crystal's. The outer ions' other fillings weren't searched, and one may lie lower."]}, "run_times": {"this_property": ["The learned potential PET-OMat, first guess at the structure, which DFT may not use (36 atoms): 10 s on 4 vCPUs (AMD EPYC).", "The learned potential PET-OMat, screening and relaxations of candidate slabs, 4 runs: from 68 s (at most 96 atoms, 1 face) to 17 min (at most 200 atoms, 9 faces) on 16 vCPUs, summing to 22 min.", "r²SCAN+U relaxation in a fixed cell, 9 runs (spin-polarised): from 98 s (36 atoms, 48 k-points, 6 steps) to 13 min (216 atoms, 4 k-points, cell with vacuum, 7 steps) on 16 vCPUs (AMD EPYC), summing to 47 min.", "r²SCAN+U single point, 12 runs (spin-polarised): from 20 s (36 atoms, 45 k-points) to 9.1 min (216 atoms, 6 k-points, cell with vacuum) on 16 vCPUs (AMD EPYC), summing to 29 min.", "r²SCAN+U single point with band energies, 4 runs (spin-polarised): from 21 s (36 atoms, 45 k-points, bands at 1 k-point) to 22 min (216 atoms, 6 k-points, bands at 14 k-points, cell with vacuum) on 16 vCPUs (AMD EPYC), summing to 36 min.", "r²SCAN+U single point with band energies (36 atoms, 12 k-points, bands at 1 k-point, spin-polarised): 29 s on 4 vCPUs (AMD EPYC).", "HSE06 single point with band energies (36 atoms, 12 k-points, bands at 3 k-points, spin-polarised): 88 s on 16 vCPUs (AMD EPYC).", "HSE06 single point, with its SCF unconverged (144 atoms, 2 k-points, spin-polarised, cell with vacuum): 33 min on 32 vCPUs (AMD EPYC).", "HSE06 single point, out of memory (144 atoms, 2 k-points, spin-polarised, cell with vacuum): 23 s on 16 vCPUs (AMD EPYC).", "HSE06 single point, unfinished, 2 runs (72 atoms, 6 k-points, spin-polarised, cell with vacuum): 15 h each on 16 vCPUs (AMD EPYC).", "Together these used 534 vCPU-hours.", "These runs were for 3 cuts of its faces together."]}}